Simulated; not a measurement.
{"formula": "SnS2", "space_group": "P-3m1", "property": "how the gap and the moments change with volume and pressure", "method": {"name": "a calculation under pressure, starting from the crystal as relaxed in vdW-DF-cx", "program": "VASP 6.6.1", "run_in": "vdW-DF-cx", "as_run": ["VASP calculated the response to pressure, in vdW-DF-cx."], "in_general": "The crystal is held at 2% less and more volume, or 1% if its gap is narrow, with its shape and atoms relaxed, in the ground state's own method and magnetic order. The gap is that method's own, and not a hybrid's. No slope counts where the two sides differ widely, as when another band edge or spin state takes over. Our DFT code or VASP gives each cell's forces, stress, moments and levels. Our DFT code relaxes the atoms, and our own scripts do so for VASP, whose stress they correct for its cutoff. They also choose the cells and take differences."}, "notes": ["These calculations were built for searches that have targets. A number that is said to meet or count for no target, or not to be judged, is one that we don't rely on."], "caution": "Some of these results are doubtful; see the notes after them.", "structure": {"cell": {"a": 3.663, "c": 5.873}, "sites": [["Sn", "1a", 0, 0, 0], ["S", "2d", "1/3", "2/3", 0.2522]], "relaxed_in": "vdW-DF-cx", "starting_structure": "a measured one from the Crystallography Open Database"}, "values": {"gap's_slope_with_the_logarithm_of_the_volume_in_eV": 4.11, "gap's_slope_with_pressure_in_meV_per_GPa": -179.3, "least_direct_gap's_slope_with_the_logarithm_of_the_volume_in_eV": null, "growth_of_the_moments_for_1%_more_volume_in_%": null, "bulk_modulus_under_hydrostatic_pressure_in_GPa": 23}, "notes_on_the_results": {"notes": ["VASP calculated the response to pressure, in vdW-DF-cx.", "Under pressure: with 2% less and more volume (steps of 0.02 in ln V), and the shape and atoms relaxed, the pressure changes by +0.51 and −0.40 GPa, which is a bulk modulus of 22.9 GPa. Each 1% of volume changes a by 0.08% and c by 0.84%.", "The vdW-DF-cx gap changes by −85 meV when squeezed and by +79 meV when stretched, so dE/d ln V is 4.11 eV and dE/dP is −179.3 meV per GPa.", "The least direct gap changes by −79 meV when squeezed and by +53 meV when stretched. Those make no single slope. The squeezed side alone gives a dE/d ln V of 3.96 eV and the stretched side 2.64, and neither counts for a target."]}, "run_times": {"this_calculation": ["The learned potential PET-OMat, finite-difference Hessian to precondition DFT's relaxation, 5 runs (3 atoms): 7 to 8 s each on 4 vCPUs (AMD EPYC), summing to 37 s.", "VASP, vdW-DF-cx relaxation in a fixed cell, 5 runs (3 atoms, 700 k-points): from 29 s (1 step) to 73 s (3 steps) on 16 vCPUs, summing to 4.2 min.", "VASP, vdW-DF-cx single point with band energies, 3 runs (3 atoms): from 20 s to 40 s (both of those: 196 k-points, bands at 67 k-points) on 16 vCPUs (AMD EPYC), summing to 87 s.", "Together these used 94 vCPU-minutes."]}}